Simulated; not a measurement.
{"title": "On fluorinated monoclinic ZrO₂(-111), with 18.0 F per nm², one Zr atom takes 4 acac in exchange for the surface's halide", "sort": "ligand exchange", "process": "A model of a step in thermal atomic layer etching. Materials and reagents are varied systematically, so this pair needn't be a known or workable etch.", "surface": "fluorinated monoclinic ZrO₂(-111), with 18.0 F per nm². The reacting atom is one of the top Zr atoms, chosen for its bonds to F. As prepared it has 5 F and 3 O as neighbours, of which 1 F is terminal. But the starting surface here is a rebuilt form that a search found, 0.85 eV below the prepared one in r²SCAN+rVV10, in which the Zr atom has already come out onto the surface, 6.4 Å from its site, and has 6 F as neighbours. An O and an F have also traded sites 8 Å from that atom, which gives 0.2 eV of that gain.", "notation": "Each energy is that of its equation's right side less the left, so it's negative where energy is released. What isn't in square brackets is a gas. acac is acetylacetonate.", "series": [{"series": "On fluorides and fluorinated surfaces, a metal atom takes 4 acac in exchange for the surface's halide", "what_changes": "the surface", "here": "fluorinated monoclinic ZrO₂(-111), with 18.0 F per nm²"}, {"series": "On fluorinated monoclinic ZrO₂(-111), with 18.0 F per nm², one Zr atom takes 4 of an anionic ligand in exchange for the surface's halide", "what_changes": "the ligand", "here": "acac"}, {"series": "On fluorinated monoclinic ZrO₂(-111), with 18.0 F per nm², one Zr atom takes one acac after another", "what_changes": "their number", "here": 4}, {"series": "On fluorides and fluorinated surfaces, a metal atom takes as many acac as its valence", "what_changes": "the surface", "here": "fluorinated monoclinic ZrO₂(-111), with 18.0 F per nm²"}], "method": {"slab": "The slab was cut from the bulk crystal, with 3 trilayers, of which the lowest is held. Some of the top layer's O were each exchanged for two F, at places that were sought with the learned potential PET-MAD and ranked in r²SCAN+rVV10. That layer is an oxyfluoride, with about a quarter of the F below the surface. Its back has the same ending, which is held too. For this record DFT relaxed all but the 48 held atoms of the slab's 132 (Zr₃₆O₄₈F₄₈), in a periodic cell of 11.97 by 12.18 Å at 114° (1.33 nm²) that is 30 Å high.", "dft": "Plane-wave PAW DFT in our DFT code, with a cutoff of 570 eV (around which the plane waves fade out), the Γ point alone, Gaussian smearing of 0.02 eV and a dipole correction. Each gas is one molecule in a box, at the same cutoff. Structures were converged on r²SCAN+rVV10's own forces, to 0.03 eV/Å unless a doubt says otherwise, by our optimiser, in which a learned potential only chooses the next point. Each energy is then a single point with a search for lower electronic states, magnetic ones included. The values in HSE06-D3(BJ), rev-vdW-DF2, RPBE and ωB97M-V are such single points on r²SCAN+rVV10's structures, and not those methods' own minima or saddles. RPBE has no dispersion term, so can put a state that dispersion binds, as it does a large adsorbed molecule, far too high.", "search": "Each changed surface was searched with the potential PET-MAD-S 1.6, learned from r²SCAN without spin, with D3(BJ) added, in 480 to 768 relaxations from random starts, short hot dynamics, ligands placed anew and hops of anions. Only forms in which every ligand is whole and bonded to the reacting atom, and no other metal atom has moved by over 1.6 Å, were counted. Those counts include a deeper search, from new starts and with more moves of anions, for the starting surface, the surface with 3 acac on its Zr atom and 3 F fewer, the surface with 4 acac on its Zr atom and 4 F fewer and the surface without its Zr atom and 4 F. The prepared surface stays the start unless DFT puts another form over 0.1 eV lower. For the surface with 3 acac on its Zr atom and 3 F fewer, DFT also relaxed a form that was found from another start, or on the matching slab of Hf. For the surface with 4 acac on its Zr atom and 4 F fewer, DFT also relaxed a form that was found from another start, or on the matching slab of Hf. A further search began from a form of the state before that DFT had relaxed. The vacancy was also searched without the limit on moves, which found nothing over 0.1 eV below the given form. More starts were then made from these states' forms and their relatives' (with other ligands, or more or fewer, on this slab or a like one), and most were first relaxed and ranked with a second learned potential. Such a start led DFT to the given form of [the starting surface] and [the surface without its Zr atom and 4 F]. This record's counts and times leave out that ranking, and the starts that weren't kept. Molecules' shapes and spins were searched with the learned potential OrbMol-v2. DFT relaxed the lowest one or few of each, and its own lowest is given. A lower form may exist."}, "known_errors": ["This sort missed our check against the temperatures at which chlorosilanes and TiCl₄ begin to etch fluoride powders, which tests only an order. Over 17 cases, the energy of an atom's whole removal from one flat face in r²SCAN+rVV10 put 28 of 38 like pairs (74%) in the measured order, where the mark was 75% and chance gives 50%. Those cases rest on seven slabs, and no other ligand or sort of surface was tested.", "A search with twice the effort and another seed led DFT to a form of one of the changed surfaces over 0.1 eV lower in 11 of 46 repeated cases (by up to 1.33 eV). Those repeats were made without any deeper search. On halides, slabs with 1.5 to 2.1 times the atoms changed 12 cases' energies by 0.076 eV on average (2.1% of their mean size), and by at most 0.22. VASP, on the same structures and where it found the same total moments, changed 26 cases' energies by 0.035 eV on average (1.3% of their mean size), and by at most 0.18. A finer k-mesh changed 24 cases' energies by 0.007 eV on average (0.2% of their mean size), and by at most 0.08.", "With two or more ligands on the atom, one search alone can miss a far lower form. ", "Molecules and crystals passed our check of the changes between like cases, against measured or tabulated enthalpies, which include the vibrations that these energies lack. r²SCAN+rVV10's mean errors, with their shares of the enthalpies' mean size, were 0.17 eV (5%) for 19 sublimations of halides, 0.10 eV (9%) for 13 gaseous dimers and adducts, 0.31 eV (33%) for 9 gas reactions that each exchange two to four F for Cl (half of it from InF₃ alone) and 0.33 eV (35%) for 4 reactions that form gaseous acetylacetonates. In the first two groups its values mostly lie above the enthalpies. On r²SCAN+rVV10's structures the four shares were 4, 8, 50 and 52% in HSE06-D3(BJ); 11, 10, 39 and 46% in rev-vdW-DF2; 43, 42, 41 and 53% in RPBE; 4, 5, 35 and 24% in ωB97M-V.", "Energies are electronic ones, extrapolated to no smearing, with no zero-point, thermal or entropy terms and no spin–orbit coupling. They hold for this slab and coverage, and the slab's size wasn't varied for this case.", "These are differences between minima. No barrier was calculated, nor any decomposition of the ligands, and each gas is the one written molecule, though some would condense or form larger ones."], "doubts": ["Some of these results are doubtful; see the notes after them."], "values": [{"quantity": "energy to take up the last ligand from its acid", "definition": "[the surface with 3 acac on its Zr atom and 3 F fewer] + Hacac → [the surface with 4 acac on its Zr atom and 4 F fewer] + HF", "eV": {"r²SCAN+rVV10": 0.65, "HSE06-D3(BJ)": 0.68, "rev-vdW-DF2": 0.75, "RPBE": 2.14, "ωB97M-V": 0.48}, "agreement": "The 4 methods with dispersion agree on the sign, and span 0.27 eV, or 42% of r²SCAN+rVV10's value. RPBE, without dispersion, has the same sign as r²SCAN+rVV10."}, {"quantity": "energy for the atom to leave with its ligands", "definition": "[the surface with 4 acac on its Zr atom and 4 F fewer] → [the surface without its Zr atom and 4 F] + Zr(acac)₄", "eV": {"r²SCAN+rVV10": 3.55, "HSE06-D3(BJ)": 3.76, "rev-vdW-DF2": 2.79, "ωB97M-V": 3.82}}, {"quantity": "energy for the atom to leave as its plain halide", "definition": "[the starting surface] → [the surface without its Zr atom and 4 F] + ZrF₄", "eV": {"r²SCAN+rVV10": 2.66, "HSE06-D3(BJ)": 2.46, "rev-vdW-DF2": 2.09, "RPBE": 0.89, "ωB97M-V": 2.71}, "agreement": "The 4 methods with dispersion agree on the sign, and span 0.62 eV, or 23% of r²SCAN+rVV10's value. RPBE, without dispersion, has the same sign as r²SCAN+rVV10."}, {"quantity": "energy of the whole removal from this site", "definition": "[the starting surface] + 4 Hacac → [the surface without its Zr atom and 4 F] + Zr(acac)₄ + 4 HF", "eV": {"r²SCAN+rVV10": 2.73, "HSE06-D3(BJ)": 2.64, "rev-vdW-DF2": 2.54, "RPBE": 2.87, "ωB97M-V": 2.44}, "agreement": "The 4 methods with dispersion agree on the sign, and span 0.29 eV, or 11% of r²SCAN+rVV10's value. RPBE, without dispersion, has the same sign as r²SCAN+rVV10."}, {"quantity": "energy to take up the last ligand from another reagent", "definition": "[the surface with 3 acac on its Zr atom and 3 F fewer] + Sn(acac)₂ → [the surface with 4 acac on its Zr atom and 4 F fewer] + SnF(acac)", "eV": {"r²SCAN+rVV10": 0.43, "HSE06-D3(BJ)": 0.46, "rev-vdW-DF2": 0.49, "RPBE": 1.58, "ωB97M-V": 0.34}, "agreement": "The 4 methods with dispersion agree on the sign, and span 0.15 eV, or 35% of r²SCAN+rVV10's value. RPBE, without dispersion, has the same sign as r²SCAN+rVV10."}, {"quantity": "energy of the whole removal from this site by that reagent", "definition": "[the starting surface] + 4 Sn(acac)₂ → [the surface without its Zr atom and 4 F] + Zr(acac)₄ + 4 SnF(acac)", "eV": {"r²SCAN+rVV10": 1.82, "HSE06-D3(BJ)": 1.72, "rev-vdW-DF2": 1.49, "RPBE": 0.6, "ωB97M-V": 1.85}, "agreement": "The 4 methods with dispersion agree on the sign, and span 0.36 eV, or 20% of r²SCAN+rVV10's value. RPBE, without dispersion, has the same sign as r²SCAN+rVV10."}], "notes": ["With 3 acac, 1 of the surface's own O has changed site. That state's energy includes this, on which the methods can differ much.", "With 3 acac, the Zr atom has moved 6.5 Å from its place in the rebuilt surface.", "In the search for the surface with 4 acac on its Zr atom and 4 F fewer, the learned potential met a form 0.47 eV below the given one, in which a ligand was no longer bonded to the reacting atom, and which DFT didn't calculate. That form was passed over, so the state may be metastable.", "With 4 acac, 1 of the surface's own O has changed site. That state's energy includes this, on which the methods can differ much.", "With 4 acac, the Zr atom has moved 6.4 Å from its place in the rebuilt surface."], "states": {"about": "All of these are r²SCAN+rVV10's, unless a key names another method. An atom's number is its place in the cell, and a bonded neighbour is any atom within about 1.3 times the sum of the covalent radii. A slab's gap and edges are those of the whole thin slab at its k-points, surface states and underside included, so they aren't the material's own. Where a molecule has no bound empty level, its LUMO is a state of its box. The dipole is the whole cell's, and is positive where its positive end is on top. Numbers differ from state to state. Positions are those of the reacting atom, its ligands and their bonded neighbours, or of the atoms around a vacancy, with the vacuum along +z.", "each": [{"state": "the starting surface", "formula": "Zr₃₆O₄₈F₄₈", "other_starts_relaxed_by_dft_lie_higher_by_eV": [0.19, 0.33, 0.33, 0.37, 0.37, 0.43, 0.43, 0.85], "bonded_neighbours_Å": {"Zr112": "F128 1.89, F131 1.89, F95 1.90, F124 2.22, F130 2.22, F127 2.24"}, "bonds_that_tie_it_to_the_surface_Å": {"Zr112": [2.22, 2.22, 2.24]}, "bader_charges_e": {"Zr112": 2.82}, "gap_eV": {"r²SCAN+rVV10": 4.6, "HSE06-D3(BJ)": 5.74}, "band_edges_from_the_vacuum_eV": {"r²SCAN+rVV10": {"highest_filled": -9.79, "lowest_empty": -5.18}, "HSE06-D3(BJ)": {"highest_filled": -10.65, "lowest_empty": -4.91}}, "dipole_e_Å": -0.2, "positions_Å": "F95 0.27 -3.77 18.82; Zr112 -0.48 -2.16 18.16; F124 -1.20 -0.70 16.65; F127 0.88 -2.41 16.40; F128 -1.99 -1.82 19.26; F130 -1.85 -3.40 16.92; F131 0.73 -0.84 18.77"}, {"state": "the surface with 3 acac on its Zr atom and 3 F fewer", "formula": "Zr₃₆C₁₅H₂₁O₅₄F₄₅", "other_starts_relaxed_by_dft_lie_higher_by_eV": [0.1, 0.21, 0.37, 0.44, 1.97, 2.0, 2.2, 2.23], "bonded_neighbours_Å": {"Zr111": "O144 2.07, O136 2.10, O164 2.11, O150 2.13, O130 2.14, F114 2.12, F116 2.18"}, "bonds_that_tie_it_to_the_surface_Å": {"Zr111": [2.12, 2.18]}, "ligands'_bonds_to_metal_atoms_Å": ["acac: O130–Zr111 2.14, O136–Zr111 2.10", "acac: O144–Zr111 2.07, O150–Zr111 2.13", "acac: O158–Zr112 2.05, O164–Zr111 2.11"], "rise_from_its_starting_place_Å": -0.04, "bader_charges_e": {"Zr111": 2.79, "O130": -1.24, "O136": -1.23, "O144": -1.24, "O150": -1.24, "O158": -1.23, "O164": -1.25, "sum over the ligands": -1.75}, "gap_eV": {"r²SCAN+rVV10": 3.12, "HSE06-D3(BJ)": 3.9}, "dipole_e_Å": 1.84}, {"state": "the surface with 4 acac on its Zr atom and 4 F fewer", "formula": "Zr₃₆C₂₀H₂₈O₅₆F₄₄", "other_starts_relaxed_by_dft_lie_higher_by_eV": [0.21, 0.31, 0.79, 1.05, 1.34, 1.34, 1.34, 1.88], "bonded_neighbours_Å": {"Zr111": "O129 2.10, O143 2.13, O149 2.17, O135 2.18, O163 2.21, O171 2.33, F116 2.15, F114 2.22"}, "bonds_that_tie_it_to_the_surface_Å": {"Zr111": [2.15, 2.22]}, "ligands'_bonds_to_metal_atoms_Å": ["acac: O129–Zr111 2.10, O135–Zr111 2.18", "acac: O143–Zr111 2.13, O149–Zr111 2.17", "acac: O157–Zr112 2.04, O163–Zr111 2.21", "acac: O171–Zr111 2.33, O177–Zr113 2.04"], "rise_from_its_starting_place_Å": 0.01, "bader_charges_e": {"Zr111": 2.81, "O129": -1.25, "O135": -1.2, "O143": -1.24, "O149": -1.23, "O157": -1.24, "O163": -1.22, "O171": -1.22, "O177": -1.24, "sum over the ligands": -2.45}, "gap_eV": {"r²SCAN+rVV10": 2.9, "HSE06-D3(BJ)": 3.66}, "band_edges_from_the_vacuum_eV": {"r²SCAN+rVV10": {"highest_filled": -5.2, "lowest_empty": -2.29}, "HSE06-D3(BJ)": {"highest_filled": -5.63, "lowest_empty": -1.97}}, "dipole_e_Å": 1.94, "positions_Å": "Zr111 0.68 6.27 18.17; Zr112 4.92 7.18 15.10; Zr113 -0.68 10.81 15.16; F114 1.49 5.17 16.42; F116 -0.13 7.02 16.32; O129 0.79 6.54 20.25; C130 1.26 7.47 21.01; C131 1.03 7.24 22.47; C132 1.91 8.60 20.57; C133 2.19 8.87 19.20; C134 2.88 10.14 18.80; O135 1.87 8.09 18.28; H136 -0.04 7.18 22.67; H137 1.47 8.02 23.09; H138 1.45 6.27 22.75; H139 2.25 9.31 21.31; H140 3.67 9.91 18.08; H141 3.27 10.69 19.65; H142 2.15 10.76 18.26; O143 -1.39 5.76 18.23; C144 -2.12 4.70 18.28; C145 -3.60 4.91 18.25; C146 -1.58 3.43 18.42; C147 -0.23 3.24 18.70; C148 0.26 1.86 19.00; O149 0.63 4.18 18.75; H150 -3.84 5.82 17.71; H151 -3.95 5.02 19.28; H152 -4.12 4.06 17.82; H153 -2.24 2.57 18.40; H154 0.94 1.88 19.86; H155 0.83 1.49 18.14; H156 -0.56 1.17 19.18; O157 4.83 7.45 17.12; C158 5.32 7.39 18.31; C159 6.42 8.34 18.62; C160 4.87 6.53 19.30; C161 3.69 5.74 19.31; C162 3.48 4.83 20.50; O163 2.82 5.78 18.42; H164 6.66 8.36 19.69; H165 6.15 9.34 18.28; H166 7.31 8.07 18.05; H167 5.45 6.52 20.21; H168 2.46 4.46 20.50; H169 3.72 5.34 21.43; H170 4.17 3.99 20.40; O171 -0.58 8.21 18.44; C172 -1.37 8.78 19.22; C173 -2.12 7.97 20.25; C174 -1.60 10.19 19.21; C175 -1.15 11.15 18.32; C176 -1.29 12.59 18.66; O177 -0.55 10.89 17.20; H178 -2.52 8.58 21.05; H179 -1.49 7.17 20.64; H180 -2.95 7.49 19.73; H181 -2.16 10.58 20.05; H182 -1.70 12.74 19.66; H183 -1.91 13.11 17.93; H184 -0.30 13.06 18.59"}, {"state": "Hacac", "formula": "C₅H₈O₂", "bonded_neighbours_Å": {"H1": "O8 1.03"}, "bader_charges_e": {"H1": 0.65, "O8": -1.2}}, {"state": "HF", "formula": "HF", "bonded_neighbours_Å": {"H1": "F2 0.92"}, "bader_charges_e": {"H1": 0.72, "F2": -0.72}}, {"state": "the surface without its Zr atom and 4 F", "formula": "Zr₃₅O₄₈F₄₄", "other_starts_relaxed_by_dft_lie_higher_by_eV": [0.06, 0.09, 0.1, 0.12, 0.15, 1.17, 1.21, 1.3, 1.33, 1.37], "bonded_neighbours_Å": {"F123": "Zr105 1.89", "F126": "Zr111 1.89", "F121": "Zr102 1.89", "Zr105": "F123 1.89, F99 2.23, O92 2.12, O109 2.15, O89 2.19, O86 2.23, O79 2.25", "F124": "Zr106 1.90", "Zr112": "F127 1.88, F117 2.12, F100 2.24, F114 2.41, O85 2.06, O109 2.15, O89 2.16", "Zr106": "F124 1.90, F119 2.19, O88 2.11, O108 2.13, O85 2.16, O91 2.25, O80 2.30"}, "gap_eV": {"r²SCAN+rVV10": 4.55, "HSE06-D3(BJ)": 5.69}, "dipole_e_Å": 0.01, "positions_Å": "Zr105 8.45 9.46 14.56; Zr106 14.61 13.20 14.60; Zr112 11.37 10.92 15.24; F121 5.50 10.90 16.69; F123 8.24 9.57 16.44; F124 14.81 12.93 16.47; F126 4.81 7.33 17.01"}, {"state": "Zr(acac)₄", "formula": "ZrC₂₀H₂₈O₈", "other_starts_relaxed_by_dft_lie_higher_by_eV": [0.0], "bonded_neighbours_Å": {"Zr1": "8 O at 2.17 to 2.21"}, "bader_charges_e": {"Zr1": 2.77, "O2": -1.23, "O8": -1.24, "O16": -1.23, "O22": -1.24, "O30": -1.24, "O36": -1.23, "O44": -1.24, "O50": -1.23}, "homo_lumo_gap_eV": {"r²SCAN+rVV10": 3.53, "HSE06-D3(BJ)": 4.34}, "positions_Å": "Zr1 10.22 11.51 10.93; O2 8.44 10.27 10.88; C3 8.18 9.09 11.27; C4 6.73 8.77 11.44; C5 9.15 8.11 11.50; C6 10.51 8.33 11.24; C7 11.49 7.20 11.35; O8 10.99 9.44 10.87; H9 6.55 7.73 11.71; H10 6.20 9.01 10.52; H11 6.32 9.42 12.22; H12 8.83 7.12 11.80; H13 12.01 7.07 10.40; H14 11.02 6.26 11.64; H15 12.25 7.47 12.09; O16 8.80 12.82 11.92; C17 8.42 14.01 11.73; C18 7.12 14.38 12.38; C19 9.14 14.96 11.00; C20 10.41 14.69 10.48; C21 11.21 15.78 9.83; O22 10.97 13.56 10.53; H23 6.33 13.76 11.95; H24 7.16 14.15 13.44; H25 6.86 15.43 12.24; H26 8.74 15.96 10.92; H27 12.17 15.88 10.35; H28 11.42 15.49 8.80; H29 10.69 16.74 9.84; O30 8.93 12.23 9.29; C31 9.16 12.71 8.14; C32 8.01 13.39 7.47; C33 10.40 12.62 7.49; C34 11.46 11.87 8.01; C35 12.72 11.69 7.22; O36 11.43 11.28 9.13; H37 7.68 14.22 8.10; H38 8.26 13.77 6.48; H39 7.17 12.70 7.40; H40 10.51 13.06 6.51; H41 12.67 12.17 6.24; H42 13.55 12.11 7.79; H43 12.92 10.63 7.10; O44 10.01 10.83 13.02; C45 10.82 10.33 13.85; C46 10.19 9.68 15.05; C47 12.21 10.36 13.72; C48 12.84 11.08 12.70; C49 14.33 11.20 12.67; O50 12.22 11.68 11.77; H51 9.56 10.40 15.56; H52 10.93 9.28 15.75; H53 9.54 8.87 14.71; H54 12.82 9.91 14.49; H55 14.70 10.76 11.74; H56 14.81 10.72 13.52; H57 14.61 12.26 12.64"}, {"state": "ZrF₄", "formula": "ZrF₄", "bonded_neighbours_Å": {"Zr1": "F5 1.90, F3 1.90, F2 1.90, F4 1.90"}, "bader_charges_e": {"Zr1": 2.75, "F5": -0.69}}, {"state": "Sn(acac)₂", "formula": "SnC₁₀H₁₄O₄", "bonded_neighbours_Å": {"Sn1": "O8 2.15, O22 2.15, O2 2.26, O16 2.26"}, "bader_charges_e": {"Sn1": 1.45, "O22": -1.25}}, {"state": "SnF(acac)", "formula": "SnC₅H₇O₂F", "bonded_neighbours_Å": {"Sn1": "F2 1.96, O9 2.13, O3 2.13"}, "bader_charges_e": {"Sn1": 1.44, "F2": -0.76, "O9": -1.25}}]}, "notes_on_the_results": {"doubts": ["In the surface with 3 acac on its Zr atom and 3 F fewer the ligands come within 2.6 Å of their periodic images, so its energy is that of a crowded layer.", "In the surface with 3 acac on its Zr atom and 3 F fewer, 4 atoms that lay over 6 Å from the site have moved by over 0.9 Å, so its energy includes a wider rearrangement, and may depend on the cell.", "In the surface with 4 acac on its Zr atom and 4 F fewer the ligands come within 2.3 Å of their periodic images, so its energy is that of a crowded layer.", "In the surface with 4 acac on its Zr atom and 4 F fewer, 4 atoms that lay over 6 Å from the site have moved by over 0.9 Å, so its energy includes a wider rearrangement, and may depend on the cell."]}, "run_times": ["r²SCAN+rVV10 relaxation in our DFT code, with the learned potential PET-MAD choosing the steps, 69 runs (127 to 184 atoms): 41 to 468 s each on 16 vCPUs (AMD EPYC, AMD EPYC 9755, Intel Xeon).", "r²SCAN+rVV10 single point in our DFT code, with a search for lower electronic states, 69 runs (127 to 184 atoms): 79 to 359 s each on 16 vCPUs (AMD EPYC, AMD EPYC 9755, Intel Xeon, Intel Xeon 6975P-C).", "search for low forms with the learned potential PET-MAD and D3(BJ), 18 runs (127 to 184 atoms): 1,412 to 6,724 s each on 16 vCPUs (AMD EPYC, Intel Xeon).", "search for low forms with the learned potential PET-MAD and D3(BJ), 2 runs (132 atoms): 2,909 to 4,368 s each on 32 vCPUs (AMD EPYC, Intel Xeon).", "rev-vdW-DF2 single point in our DFT code, with a search for lower electronic states, 5 runs (127 to 184 atoms): 69 to 159 s each on 16 vCPUs (AMD EPYC, AMD EPYC 9755).", "RPBE single point in our DFT code, with a search for lower electronic states, 5 runs (127 to 184 atoms): 59 to 220 s each on 16 vCPUs (AMD EPYC, AMD EPYC 9755).", "HSE06-D3(BJ) single point in our DFT code, with a search for lower electronic states, 5 runs (127 to 184 atoms): 18 to 28 s each on one H100.", "ωB97M-V single point in our DFT code, with a search for lower electronic states, 5 runs (127 to 184 atoms): 46 to 59 s each on one H100.", "search for a molecule's low forms with the learned potential OrbMol-v2, 6 runs (2 to 57 atoms): 13 to 932 s each on 8 vCPUs (AMD EPYC, Intel Xeon).", "r²SCAN+rVV10 relaxation of a molecule in our DFT code, with the learned potential OrbMol-v2 choosing the steps, 7 runs (2 to 57 atoms): 12 to 823 s each on 16 vCPUs (AMD EPYC).", "r²SCAN+rVV10 single point of a molecule in our DFT code, with a search for lower electronic states, 4 runs (2 to 16 atoms): 32 to 53 s each on 8 vCPUs (AMD EPYC).", "rev-vdW-DF2 single point of a molecule in our DFT code, with a search for lower electronic states, 4 runs (2 to 16 atoms): 18 to 34 s each on 8 vCPUs (AMD EPYC).", "RPBE single point of a molecule in our DFT code, with a search for lower electronic states, 4 runs (2 to 16 atoms): 9 to 20 s each on 8 vCPUs (AMD EPYC).", "HSE06-D3(BJ) single point of a molecule in our DFT code, with a search for lower electronic states, 4 runs (5 to 29 atoms): 12 to 19 s each on one H200.", "ωB97M-V single point of a molecule in our DFT code, with a search for lower electronic states, 4 runs (5 to 29 atoms): 14 to 29 s each on one H200.", "HSE06-D3(BJ) single point of a molecule in our DFT code, with a search for lower electronic states (2 atoms): 19 s on 8 vCPUs (AMD EPYC).", "ωB97M-V single point of a molecule in our DFT code, with a search for lower electronic states (2 atoms): 66 s on 8 vCPUs (AMD EPYC).", "r²SCAN+rVV10 single point of a molecule in our DFT code, with a search for lower electronic states, 2 runs (29 to 57 atoms): 47 to 96 s each on 16 vCPUs (AMD EPYC).", "a run of our DFT code that needed more memory (57 atoms): 73 s on 16 vCPUs (AMD EPYC).", "r²SCAN+rVV10 single point of a molecule in our DFT code, with a search for lower electronic states (57 atoms): 57 s on 32 vCPUs (AMD EPYC).", "rev-vdW-DF2 single point of a molecule in our DFT code, with a search for lower electronic states, 2 runs (29 to 57 atoms): 32 to 50 s each on 16 vCPUs (AMD EPYC).", "RPBE single point of a molecule in our DFT code, with a search for lower electronic states, 2 runs (29 to 57 atoms): 17 to 30 s each on 16 vCPUs (AMD EPYC).", "HSE06-D3(BJ) single point of a molecule in our DFT code, with a search for lower electronic states (57 atoms): 16 s on one H100.", "ωB97M-V single point of a molecule in our DFT code, with a search for lower electronic states (57 atoms): 43 s on one H100."]}